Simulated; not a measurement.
{"material": "monolayer GeS on IrO₂(110)", "family": "contacts to monolayer semiconductors", "design": {"channel": "GeS", "contact": "IrO2", "face": null}, "system": "monolayer GeS on IrO₂(110)", "channel": "GeS", "contact": "IrO₂", "contact_structure": "rutile", "contact_face": "(110)", "method": "One unstrained sheet on a slab of the contact, relaxed in r²SCAN+rVV10 by our DFT code, with 0.1 eV of Gaussian smearing, from a structure that the learned potential PET-MAD had chosen and relaxed. The free sheet's HSE06 band edges, with spin–orbit shifts from r²SCAN in VASP, are placed by the electrostatic potential at the sheet's innermost atoms. The values are the cells' weighted mean.", "check_against_measurements": {"summary": "Against published spectra of 18 monolayers on clean conductors (such as those of Bruix et al.), hole barriers were 0.20 eV off (root mean square, and 0.64 at worst), and the change from one channel to another 0.13 eV off, while three monolayer transistors' electron barriers (Xing et al. and Liu et al.) were 0.16 to 0.63 eV under the calculated ones. The change from one contact to another is much less sure: in those spectra it was 0.23 eV off, no better than predicting no change (0.20), and in devices, mostly of thicker flakes that were calculated as one sheet, it was 0.34 eV off against 0.42, a gain that rests on one laboratory's series, with only 5 of 14 large calculated changes measured at half their size or more. One more measured contact gave no result, as its relaxation didn't settle. A later comparison, with one spectrum each of MoSSe, WSSe, PtTe₂, phosphorene, arsenene and PbI₂ (such as that of Sakano et al.), was worse: their hole barriers were 0.38 eV off (0.73 for phosphorene), and a change of channel 0.41 eV, against 0.73 for predicting none. Beyond those, only the dichalcogenides of Mo and W, PtSe₂, InSe and GaSe were compared. The other properties, the metallic compounds and most of the other contacts weren't.", "properties": {"electron barrier": {"bar": "missed, with an error of 0.23 eV in a change of contact in spectra, against 0.20 for predicting no change, though it met the bar in devices and, over all the spectra, for a change of channel", "least_change_taken_as_resolved": "0.45 eV"}, "hole barrier": {"bar": "missed, with an error of 0.23 eV in a change of contact in spectra, against 0.20 for predicting no change, though it met the bar in devices and, over all the spectra, for a change of channel", "least_change_taken_as_resolved": "0.45 eV"}}, "failed": {"a barrier's change between two contacts, against spectra": "an error in a change of 0.23 eV, against a bar of 0.40 and 0.20 for predicting no change, though it beat that against devices"}}, "limits": "This is an ideal, clean and static contact to an undoped sheet, unlike a metal that is evaporated straight onto one. The free sheet's edges are moved rigidly, which leaves out the contact's screening of the gap and the mixing of their states. Barriers read from transistors can be far lower. Only pure Fe, Co and Ni have spin, and no charge density wave is looked for. The sheet can shift one thin slab's work function by up to about 0.3 eV.", "caution": "Some of these results are doubtful; see the notes after them.", "definitions": "The electron barrier is the sheet's conduction edge less the Fermi level, and the hole barrier the Fermi level less its valence edge. The spacing is between the two facing planes of atoms. The work of separation parts the two without letting either relax.", "free_sheet": {"structure": "puckered", "lattice_A": [3.532, 4.607], "ionisation_energy_eV": 5.555, "electron_affinity_eV": 3.155}, "values": {"electron_barrier_eV": 1.488, "hole_barrier_eV": 0.911, "work_function_of_slab_underside_eV": 5.982, "vacuum_level_change_on_adding_sheet_eV": -1.24, "rigid_work_of_separation_J_per_m2": 2.914, "spacing_between_outer_planes_A": 1.345}, "cells": [{"contact_thickness": "9 planes", "contact_strains": [-0.0007, -0.0222], "area_A2": 97.64, "weight": 0.5, "values": {"electron_barrier_eV": 1.546, "hole_barrier_eV": 0.853, "work_function_of_slab_underside_eV": 5.983, "vacuum_level_change_on_adding_sheet_eV": -1.135, "rigid_work_of_separation_J_per_m2": 2.983, "spacing_between_outer_planes_A": 1.334}, "largest_force_eV_per_A": 0.012, "structure_from_learned_potential": {"cell_A": [[7.065, 0.0, 0.0], [0.0, 13.82, 0.0], [0.0, 0.0, 27.385]], "symbols": ["Ge", "Ge", "S", "S", "Ge", "Ge", "S", "S", "Ge", "Ge", "S", "S", "Ge", "Ge", "S", "S", "Ge", "Ge", "S", "S", "Ge", "Ge", "S", "S", "O", "O", "O", "O", "O", "O", "O", "O", "O", "O", "O", "O", "O", "O", "O", "Ir", "Ir", "Ir", "Ir", "Ir", "Ir", "Ir", "Ir", "Ir", "Ir", "O", "O", "O", "O", "O", "O", "O", "O", "O", "O", "O", "O", "O", "O", "O", "O", "O", "O", "O", "O", "Ir", "Ir", "Ir", "Ir", "Ir", "Ir", "Ir", "Ir", "Ir", "Ir", "O", "O", "O", "O", "O", "O", "O", "O", "O", "O", "O", "O", "O", "O", "O", "O", "O", "O", "O", "O", "Ir", "Ir", "Ir", "Ir", "Ir", "Ir", "Ir", "Ir", "Ir", "Ir", "O", "O", "O", "O", "O"], "positions_A": [[6.457, 13.627, 17.591], [7.801, 15.755, 20.192], [5.852, 14.356, 19.893], [7.804, 15.663, 17.799], [6.869, 17.74, 16.857], [7.488, 20.542, 19.52], [5.845, 19.026, 19.786], [7.218, 21.135, 16.983], [5.636, 22.864, 17.14], [7.393, 25.201, 20.288], [5.844, 23.517, 19.39], [7.868, 25.883, 18.128], [9.966, 14.863, 16.977], [11.148, 15.876, 20.386], [9.608, 14.202, 19.966], [11.112, 16.575, 17.939], [9.848, 18.311, 16.86], [11.067, 20.449, 20.099], [9.321, 18.986, 19.05], [11.061, 21.385, 17.931], [9.189, 22.762, 17.429], [11.083, 25.179, 20.109], [9.365, 23.805, 20.351], [11.319, 26.618, 17.01], [5.767, 2.816, 15.78], [-0.012, -0.005, 15.821], [4.12, 5.398, 15.923], [2.81, 8.386, 15.758], [1.43, 11.016, 15.727], [4.625, 0.561, 14.544], [6.029, 11.583, 14.672], [3.232, 3.252, 14.556], [1.797, 6.093, 14.613], [0.376, 8.875, 14.51], [1.064, 2.198, 14.642], [2.436, 13.246, 14.557], [6.69, 5.01, 14.699], [5.282, 7.737, 14.624], [3.861, 10.519, 14.662], [2.824, 1.338, 14.618], [4.255, 12.46, 14.67], [1.466, 4.143, 14.736], [0.021, 6.947, 14.629], [5.636, 9.663, 14.682], [6.379, 1.387, 14.524], [0.702, 12.4, 14.553], [4.947, 4.139, 14.52], [3.528, 6.904, 14.556], [2.122, 9.708, 14.492], [5.652, 2.764, 13.297], [0.0, 0.0, 13.297], [4.239, 5.528, 13.297], [2.826, 8.292, 13.297], [1.413, 11.056, 13.297], [1.413, 4.146, 12.62], [2.826, 1.382, 12.62], [0.0, 6.91, 12.62], [5.652, 9.674, 12.62], [4.239, 12.438, 12.62], [0.374, 1.911, 11.353], [1.787, 12.967, 11.353], [6.026, 4.675, 11.353], [4.613, 7.439, 11.353], [3.2, 10.203, 11.353], [3.865, 3.618, 11.353], [5.278, 0.854, 11.353], [2.452, 6.382, 11.353], [1.039, 9.146, 11.353], [6.691, 11.91, 11.353], [5.652, 2.764, 11.354], [0.0, 0.0, 11.354], [4.239, 5.528, 11.354], [2.826, 8.292, 11.354], [1.413, 11.056, 11.354], [2.12, 2.764, 11.354], [3.532, 0.0, 11.354], [0.706, 5.528, 11.354], [6.358, 8.292, 11.354], [4.946, 11.056, 11.354], [1.413, 4.146, 10.117], [2.826, 1.382, 10.117], [0.0, 6.91, 10.117], [5.652, 9.674, 10.117], [4.239, 12.438, 10.117], [4.239, 5.528, 9.42], [5.652, 2.764, 9.42], [2.826, 8.292, 9.42], [1.413, 11.056, 9.42], [0.0, 0.0, 9.42], [3.2, 3.293, 8.076], [4.613, 0.528, 8.076], [1.787, 6.057, 8.076], [0.374, 8.821, 8.076], [6.026, 11.585, 8.076], [6.691, 5.0, 8.076], [1.039, 2.236, 8.076], [5.278, 7.764, 8.076], [3.865, 10.528, 8.076], [2.452, 13.292, 8.076], [1.413, 4.146, 8.169], [2.826, 1.382, 8.169], [0.0, 6.91, 8.169], [5.652, 9.674, 8.169], [4.239, 12.438, 8.169], [4.946, 4.146, 8.169], [6.358, 1.382, 8.169], [3.532, 6.91, 8.169], [2.12, 9.674, 8.169], [0.706, 12.438, 8.169], [4.239, 5.528, 7.0], [5.652, 2.764, 7.0], [2.826, 8.292, 7.0], [1.413, 11.056, 7.0], [0.0, 0.0, 7.0]]}, "structure_after_dft": {"cell_A": [[7.065, 0.0, 0.0], [0.0, 13.82, 0.0], [0.0, 0.0, 27.385]], "symbols": ["Ge", "Ge", "S", "S", "Ge", "Ge", "S", "S", "Ge", "Ge", "S", "S", "Ge", "Ge", "S", "S", "Ge", "Ge", "S", "S", "Ge", "Ge", "S", "S", "O", "O", "O", "O", "O", "O", "O", "O", "O", "O", "O", "O", "O", "O", "O", "Ir", "Ir", "Ir", "Ir", "Ir", "Ir", "Ir", "Ir", "Ir", "Ir", "O", "O", "O", "O", "O", "O", "O", "O", "O", "O", "O", "O", "O", "O", "O", "O", "O", "O", "O", "O", "Ir", "Ir", "Ir", "Ir", "Ir", "Ir", "Ir", "Ir", "Ir", "Ir", "O", "O", "O", "O", "O", "O", "O", "O", "O", "O", "O", "O", "O", "O", "O", "O", "O", "O", "O", "O", "Ir", "Ir", "Ir", "Ir", "Ir", "Ir", "Ir", "Ir", "Ir", "Ir", "O", "O", "O", "O", "O"], "positions_A": [[6.488, 13.644, 17.564], [7.763, 15.797, 20.289], [5.842, 14.389, 19.947], [7.913, 15.594, 17.87], [6.861, 17.69, 16.849], [7.398, 20.571, 19.442], [5.802, 19.028, 19.848], [7.225, 21.116, 16.981], [5.638, 22.872, 17.149], [7.382, 25.25, 20.289], [5.819, 23.576, 19.36], [7.907, 25.924, 18.14], [10.041, 14.964, 16.938], [11.117, 15.86, 20.554], [9.516, 14.211, 20.459], [11.104, 16.6, 18.04], [9.861, 18.319, 16.832], [11.011, 20.45, 20.102], [9.248, 19.022, 18.972], [11.097, 21.33, 17.911], [9.206, 22.696, 17.412], [11.014, 25.365, 19.878], [9.399, 23.94, 20.348], [11.305, 26.658, 17.002], [5.757, 2.795, 15.79], [0.003, -0.0, 15.808], [4.135, 5.411, 15.902], [2.807, 8.372, 15.739], [1.422, 11.033, 15.714], [4.64, 0.562, 14.512], [6.033, 11.594, 14.657], [3.232, 3.273, 14.513], [1.793, 6.094, 14.589], [0.378, 8.871, 14.511], [1.052, 2.199, 14.61], [2.436, 13.247, 14.533], [6.688, 4.999, 14.683], [5.268, 7.727, 14.597], [3.846, 10.527, 14.632], [2.83, 1.35, 14.608], [4.25, 12.463, 14.662], [1.455, 4.142, 14.718], [0.012, 6.937, 14.623], [5.633, 9.666, 14.682], [6.379, 1.388, 14.505], [0.703, 12.4, 14.537], [4.944, 4.138, 14.512], [3.524, 6.902, 14.54], [2.114, 9.711, 14.484], [5.652, 2.764, 13.295], [0.0, 0.0, 13.295], [4.239, 5.528, 13.295], [2.826, 8.292, 13.295], [1.413, 11.056, 13.295], [1.413, 4.146, 12.609], [2.826, 1.382, 12.609], [0.0, 6.91, 12.609], [5.652, 9.674, 12.609], [4.239, 12.438, 12.609], [0.374, 1.911, 11.348], [1.787, 12.967, 11.348], [6.026, 4.675, 11.348], [4.613, 7.439, 11.348], [3.2, 10.203, 11.348], [3.865, 3.618, 11.348], [5.278, 0.854, 11.348], [2.452, 6.382, 11.348], [1.039, 9.146, 11.348], [6.691, 11.91, 11.348], [5.652, 2.764, 11.354], [0.0, 0.0, 11.354], [4.239, 5.528, 11.354], [2.826, 8.292, 11.354], [1.413, 11.056, 11.354], [2.12, 2.764, 11.354], [3.532, 0.0, 11.354], [0.706, 5.528, 11.354], [6.358, 8.292, 11.354], [4.946, 11.056, 11.354], [1.413, 4.146, 10.109], [2.826, 1.382, 10.109], [0.0, 6.91, 10.109], [5.652, 9.674, 10.109], [4.239, 12.438, 10.109], [4.239, 5.528, 9.414], [5.652, 2.764, 9.414], [2.826, 8.292, 9.414], [1.413, 11.056, 9.414], [0.0, 0.0, 9.414], [3.2, 3.293, 8.113], [4.613, 0.528, 8.113], [1.787, 6.057, 8.113], [0.374, 8.821, 8.113], [6.026, 11.585, 8.113], [6.691, 5.0, 8.113], [1.039, 2.236, 8.113], [5.278, 7.764, 8.113], [3.865, 10.528, 8.113], [2.452, 13.292, 8.113], [1.413, 4.146, 8.18], [2.826, 1.382, 8.18], [0.0, 6.91, 8.18], [5.652, 9.674, 8.18], [4.239, 12.438, 8.18], [4.946, 4.146, 8.18], [6.358, 1.382, 8.18], [3.532, 6.91, 8.18], [2.12, 9.674, 8.18], [0.706, 12.438, 8.18], [4.239, 5.528, 6.993], [5.652, 2.764, 6.993], [2.826, 8.292, 6.993], [1.413, 11.056, 6.993], [0.0, 0.0, 6.993]]}}, {"contact_thickness": "12 planes", "contact_strains": [-0.0007, -0.0222], "area_A2": 97.64, "weight": 0.5, "values": {"electron_barrier_eV": 1.43, "hole_barrier_eV": 0.969, "work_function_of_slab_underside_eV": 5.98, "vacuum_level_change_on_adding_sheet_eV": -1.345, "rigid_work_of_separation_J_per_m2": 2.846, "spacing_between_outer_planes_A": 1.356}, "largest_force_eV_per_A": 0.013, "structure_from_learned_potential": {"cell_A": [[7.065, 0.0, 0.0], [0.0, 13.82, 0.0], [0.0, 0.0, 30.534]], "symbols": ["Ge", "Ge", "S", "S", "Ge", "Ge", "S", "S", "Ge", "Ge", "S", "S", "Ge", "Ge", "S", "S", "Ge", "Ge", "S", "S", "Ge", "Ge", "S", "S", "O", "O", "O", "O", "O", "O", "O", "O", "O", "O", "O", "O", "O", "O", "O", "Ir", "Ir", "Ir", "Ir", "Ir", "Ir", "Ir", "Ir", "Ir", "Ir", "O", "O", "O", "O", "O", "O", "O", "O", "O", "O", "O", "O", "O", "O", "O", "O", "O", "O", "O", "O", "Ir", "Ir", "Ir", "Ir", "Ir", "Ir", "Ir", "Ir", "Ir", "Ir", "O", "O", "O", "O", "O", "O", "O", "O", "O", "O", "O", "O", "O", "O", "O", "O", "O", "O", "O", "O", "Ir", "Ir", "Ir", "Ir", "Ir", "Ir", "Ir", "Ir", "Ir", "Ir", "O", "O", "O", "O", "O", "O", "O", "O", "O", "O", "Ir", "Ir", "Ir", "Ir", "Ir", "Ir", "Ir", "Ir", "Ir", "Ir", "O", "O", "O", "O", "O", "O", "O", "O", "O", "O", "O", "O", "O", "O", "O"], "positions_A": [[6.473, 13.622, 20.774], [7.823, 15.741, 23.331], [5.889, 14.322, 23.097], [7.722, 15.725, 20.971], [6.753, 17.776, 20.079], [7.432, 20.555, 22.715], [5.809, 19.017, 23.029], [7.224, 21.139, 20.179], [5.643, 22.871, 20.329], [7.389, 25.214, 23.462], [5.821, 23.548, 22.576], [7.888, 25.877, 21.296], [9.976, 14.842, 20.245], [11.187, 15.863, 23.52], [9.655, 14.205, 22.889], [11.12, 16.629, 21.131], [9.8, 18.336, 20.047], [11.026, 20.445, 23.309], [9.272, 19.006, 22.244], [11.089, 21.356, 21.126], [9.22, 22.737, 20.629], [11.055, 25.185, 23.259], [9.346, 23.808, 23.534], [11.371, 26.592, 20.19], [5.735, 2.812, 18.967], [-0.01, -0.011, 19.008], [4.1, 5.398, 19.115], [2.807, 8.374, 18.951], [1.425, 11.01, 18.921], [4.623, 0.558, 17.74], [6.036, 11.58, 17.846], [3.218, 3.25, 17.744], [1.79, 6.09, 17.785], [0.376, 8.872, 17.704], [1.059, 2.194, 17.858], [2.445, 13.24, 17.776], [6.676, 5.007, 17.893], [5.274, 7.736, 17.82], [3.862, 10.517, 17.849], [2.818, 1.332, 17.83], [4.264, 12.456, 17.856], [1.451, 4.142, 17.924], [0.015, 6.946, 17.818], [5.638, 9.663, 17.868], [6.377, 1.386, 17.721], [0.704, 12.397, 17.748], [4.928, 4.134, 17.709], [3.523, 6.902, 17.747], [2.122, 9.706, 17.686], [5.652, 2.764, 16.496], [0.0, 0.0, 16.496], [4.239, 5.528, 16.496], [2.826, 8.292, 16.496], [1.413, 11.056, 16.496], [1.413, 4.146, 15.808], [2.826, 1.382, 15.808], [0.0, 6.91, 15.808], [5.652, 9.674, 15.808], [4.239, 12.438, 15.808], [0.374, 1.911, 14.558], [1.787, 12.967, 14.558], [6.026, 4.675, 14.558], [4.613, 7.439, 14.558], [3.2, 10.203, 14.558], [3.865, 3.618, 14.558], [5.278, 0.854, 14.558], [2.452, 6.382, 14.558], [1.039, 9.146, 14.558], [6.691, 11.91, 14.558], [5.652, 2.764, 14.56], [0.0, 0.0, 14.56], [4.239, 5.528, 14.56], [2.826, 8.292, 14.56], [1.413, 11.056, 14.56], [2.12, 2.764, 14.56], [3.532, 0.0, 14.56], [0.706, 5.528, 14.56], [6.358, 8.292, 14.56], [4.946, 11.056, 14.56], [1.413, 4.146, 13.312], [2.826, 1.382, 13.312], [0.0, 6.91, 13.312], [5.652, 9.674, 13.312], [4.239, 12.438, 13.312], [4.239, 5.528, 12.603], [5.652, 2.764, 12.603], [2.826, 8.292, 12.603], [1.413, 11.056, 12.603], [0.0, 0.0, 12.603], [3.2, 3.293, 11.35], [4.613, 0.528, 11.35], [1.787, 6.057, 11.35], [0.374, 8.821, 11.35], [6.026, 11.585, 11.35], [6.691, 5.0, 11.35], [1.039, 2.236, 11.35], [5.278, 7.764, 11.35], [3.865, 10.528, 11.35], [2.452, 13.292, 11.35], [1.413, 4.146, 11.354], [2.826, 1.382, 11.354], [0.0, 6.91, 11.354], [5.652, 9.674, 11.354], [4.239, 12.438, 11.354], [4.946, 4.146, 11.354], [6.358, 1.382, 11.354], [3.532, 6.91, 11.354], [2.12, 9.674, 11.354], [0.706, 12.438, 11.354], [4.239, 5.528, 10.118], [5.652, 2.764, 10.118], [2.826, 8.292, 10.118], [1.413, 11.056, 10.118], [0.0, 0.0, 10.118], [0.0, 6.91, 9.421], [1.413, 4.146, 9.421], [5.652, 9.674, 9.421], [4.239, 12.438, 9.421], [2.826, 1.382, 9.421], [4.239, 5.528, 8.169], [5.652, 2.764, 8.169], [2.826, 8.292, 8.169], [1.413, 11.056, 8.169], [0.0, 0.0, 8.169], [0.706, 5.528, 8.169], [2.12, 2.764, 8.169], [6.358, 8.292, 8.169], [4.946, 11.056, 8.169], [3.532, 0.0, 8.169], [6.026, 4.675, 8.076], [0.374, 1.911, 8.076], [4.613, 7.439, 8.076], [3.2, 10.203, 8.076], [1.787, 12.967, 8.076], [2.452, 6.382, 8.076], [3.865, 3.618, 8.076], [1.039, 9.146, 8.076], [6.691, 11.91, 8.076], [5.278, 0.854, 8.076], [0.0, 6.91, 7.0], [1.413, 4.146, 7.0], [5.652, 9.674, 7.0], [4.239, 12.438, 7.0], [2.826, 1.382, 7.0]]}, "structure_after_dft": {"cell_A": [[7.065, 0.0, 0.0], [0.0, 13.82, 0.0], [0.0, 0.0, 30.534]], "symbols": ["Ge", "Ge", "S", "S", "Ge", "Ge", "S", "S", "Ge", "Ge", "S", "S", "Ge", "Ge", "S", "S", "Ge", "Ge", "S", "S", "Ge", "Ge", "S", "S", "O", "O", "O", "O", "O", "O", "O", "O", "O", "O", "O", "O", "O", "O", "O", "Ir", "Ir", "Ir", "Ir", "Ir", "Ir", "Ir", "Ir", "Ir", "Ir", "O", "O", "O", "O", "O", "O", "O", "O", "O", "O", "O", "O", "O", "O", "O", "O", "O", "O", "O", "O", "Ir", "Ir", "Ir", "Ir", "Ir", "Ir", "Ir", "Ir", "Ir", "Ir", "O", "O", "O", "O", "O", "O", "O", "O", "O", "O", "O", "O", "O", "O", "O", "O", "O", "O", "O", "O", "Ir", "Ir", "Ir", "Ir", "Ir", "Ir", "Ir", "Ir", "Ir", "Ir", "O", "O", "O", "O", "O", "O", "O", "O", "O", "O", "Ir", "Ir", "Ir", "Ir", "Ir", "Ir", "Ir", "Ir", "Ir", "Ir", "O", "O", "O", "O", "O", "O", "O", "O", "O", "O", "O", "O", "O", "O", "O"], "positions_A": [[6.445, 13.639, 20.715], [7.818, 15.842, 23.271], [5.883, 14.445, 23.083], [7.732, 15.776, 20.929], [6.79, 17.804, 19.997], [7.438, 20.586, 22.634], [5.84, 19.035, 23.055], [7.243, 21.11, 20.167], [5.671, 22.866, 20.32], [7.531, 25.255, 23.425], [5.943, 23.557, 22.544], [7.938, 25.977, 21.269], [9.959, 14.898, 20.292], [11.178, 15.996, 23.499], [9.672, 14.3, 22.827], [11.158, 16.684, 21.12], [9.847, 18.346, 20.0], [11.036, 20.45, 23.295], [9.267, 19.03, 22.163], [11.123, 21.353, 21.11], [9.216, 22.706, 20.591], [11.243, 25.328, 22.958], [9.549, 23.964, 23.422], [11.373, 26.555, 20.171], [5.748, 2.818, 18.944], [0.006, 0.002, 18.979], [4.132, 5.427, 19.072], [2.816, 8.37, 18.921], [1.426, 11.024, 18.897], [4.64, 0.557, 17.739], [6.044, 11.589, 17.818], [3.231, 3.256, 17.738], [1.796, 6.093, 17.762], [0.386, 8.867, 17.697], [1.055, 2.194, 17.814], [2.45, 13.234, 17.754], [6.686, 4.999, 17.831], [5.274, 7.725, 17.782], [3.857, 10.517, 17.802], [2.827, 1.329, 17.842], [4.267, 12.446, 17.845], [1.457, 4.14, 17.894], [0.017, 6.935, 17.803], [5.643, 9.662, 17.859], [6.377, 1.392, 17.692], [0.713, 12.4, 17.721], [4.935, 4.136, 17.685], [3.528, 6.905, 17.72], [2.119, 9.708, 17.665], [5.652, 2.764, 16.484], [0.0, 0.0, 16.484], [4.239, 5.528, 16.484], [2.826, 8.292, 16.484], [1.413, 11.056, 16.484], [1.413, 4.146, 15.801], [2.826, 1.382, 15.801], [0.0, 6.91, 15.801], [5.652, 9.674, 15.801], [4.239, 12.438, 15.801], [0.374, 1.911, 14.553], [1.787, 12.967, 14.553], [6.026, 4.675, 14.553], [4.613, 7.439, 14.553], [3.2, 10.203, 14.553], [3.865, 3.618, 14.553], [5.278, 0.854, 14.553], [2.452, 6.382, 14.553], [1.039, 9.146, 14.553], [6.691, 11.91, 14.553], [5.652, 2.764, 14.556], [0.0, 0.0, 14.556], [4.239, 5.528, 14.556], [2.826, 8.292, 14.556], [1.413, 11.056, 14.556], [2.12, 2.764, 14.556], [3.532, 0.0, 14.556], [0.706, 5.528, 14.556], [6.358, 8.292, 14.556], [4.946, 11.056, 14.556], [1.413, 4.146, 13.318], [2.826, 1.382, 13.318], [0.0, 6.91, 13.318], [5.652, 9.674, 13.318], [4.239, 12.438, 13.318], [4.239, 5.528, 12.6], [5.652, 2.764, 12.6], [2.826, 8.292, 12.6], [1.413, 11.056, 12.6], [0.0, 0.0, 12.6], [3.2, 3.293, 11.355], [4.613, 0.528, 11.355], [1.787, 6.057, 11.355], [0.374, 8.821, 11.355], [6.026, 11.585, 11.355], [6.691, 5.0, 11.355], [1.039, 2.236, 11.355], [5.278, 7.764, 11.355], [3.865, 10.528, 11.355], [2.452, 13.292, 11.355], [1.413, 4.146, 11.359], [2.826, 1.382, 11.359], [0.0, 6.91, 11.359], [5.652, 9.674, 11.359], [4.239, 12.438, 11.359], [4.946, 4.146, 11.359], [6.358, 1.382, 11.359], [3.532, 6.91, 11.359], [2.12, 9.674, 11.359], [0.706, 12.438, 11.359], [4.239, 5.528, 10.12], [5.652, 2.764, 10.12], [2.826, 8.292, 10.12], [1.413, 11.056, 10.12], [0.0, 0.0, 10.12], [0.0, 6.91, 9.421], [1.413, 4.146, 9.421], [5.652, 9.674, 9.421], [4.239, 12.438, 9.421], [2.826, 1.382, 9.421], [4.239, 5.528, 8.188], [5.652, 2.764, 8.188], [2.826, 8.292, 8.188], [1.413, 11.056, 8.188], [0.0, 0.0, 8.188], [0.706, 5.528, 8.188], [2.12, 2.764, 8.188], [6.358, 8.292, 8.188], [4.946, 11.056, 8.188], [3.532, 0.0, 8.188], [6.026, 4.675, 8.119], [0.374, 1.911, 8.119], [4.613, 7.439, 8.119], [3.2, 10.203, 8.119], [1.787, 12.967, 8.119], [2.452, 6.382, 8.119], [3.865, 3.618, 8.119], [1.039, 9.146, 8.119], [6.691, 11.91, 8.119], [5.278, 0.854, 8.119], [0.0, 6.91, 7.002], [1.413, 4.146, 7.002], [5.652, 9.674, 7.002], [4.239, 12.438, 7.002], [2.826, 1.382, 7.002]]}}], "notes_on_the_results": {"notes": ["in the first cell, the atoms of the sheet's lowest plane differ in height by 0.7 Å, so the barriers are means over unlike places", "in the second cell, the atoms of the sheet's lowest plane differ in height by 0.7 Å, so the barriers are means over unlike places", "a bond in the sheet has changed by over 10%, so the barriers only say where the free sheet's edges would lie"]}, "run_times": ["starting structure from the learned potential PET-MAD, 2 runs (114 to 144 atoms): 136 to 156 s each on 16 vCPUs (AMD EPYC).", "r²SCAN+rVV10 relaxation in our DFT code, 2 runs (114 to 144 atoms): 529 to 1,060 s each on 60 vCPUs (AMD EPYC).", "r²SCAN+rVV10 single point in our DFT code, 2 runs (114 to 144 atoms): 127 to 158 s each on 60 vCPUs (AMD EPYC).", "r²SCAN+rVV10 single points on the whole and its two parts in our DFT code, 2 runs (114 to 144 atoms): 191 to 233 s each on 60 vCPUs (AMD EPYC)."]}